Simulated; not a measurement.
{"formula": "BaUS3", "space_group": "Imma", "property": "refractive index and optical absorption", "method": {"name": "r²SCAN+rVV10 by independent particles, moved to HSE06's gap, without excitons, local fields, phonons or spin–orbit coupling", "program": "dft", "known_error": "We have no test on magnets, and in our tests on 54 other crystals with direct gaps over 1.2 eV, it missed the refractive index measured below the gap by 3% on average."}, "notes": ["Spin–orbit coupling, which is left out, splits a partly filled f shell, and may change the gap and this spectrum markedly.", "The onsets share the error of HSE06's gap. We have no test on such magnets, and in our tests on four magnetic dioxides of actinides HSE06 missed the measured gap by 0.3 eV on average.", "The remaining notes are on the crystal's structure and ground state.", "A partly filled 5f shell has several states in r²SCAN, and a calculation can end in one that is up to 0.1 eV per atom above the lowest, with another gap and another ranking of the magnetic orders.", "The ground state's moments on uranium are the spins alone, without the orbital moments that spin–orbit coupling brings. The real moments on uranium, and their order, may be quite different, or they may vanish.", "r²SCAN puts the filled 5f levels of uranium too high and the empty ones too low, so the real gap may be much wider than r²SCAN's.", "r²SCAN+rVV10 can choose the wrong magnetic order, or give one to a crystal that really has none."], "caution": "Some of these results are doubtful; see the notes after them.", "structure": {"cell": {"a": 7.295, "b": 10.317, "c": 7.492}, "sites": [["Ba", "4e", 0, 0.25, 0.485], ["U", "4a", 0, 0, 0], ["S", "4e", 0, 0.25, 0.904], ["S", "8g", 0.25, 0.0555, 0.25]], "relaxed_in": "r²SCAN+rVV10", "starting_structure": "a calculated one from the Alexandria database"}, "values": {"refractive_index_at_long_wavelengths": 2.4, "electronic_permittivity": 5.78, "refractive_index_at_589_nm": 2.67, "refractive_index_at_589_nm_by_polarisation": {"along a": 2.73, "along b": 2.61, "along c": 2.66}, "birefringence_at_long_wavelengths": 0.04, "birefringence_at_589_nm": 0.119, "abbe_number": null, "onset_of_direct_absorption_at_1_per_μm_eV": 2.31, "onset_above_band_gap_eV": 0.23, "onset_of_direct_absorption_at_10_per_μm_eV": 2.51, "direct_absorption_at_589_nm_per_μm": 0, "efficiency_of_an_ideal_solar_cell_0.5_μm_thick_by_direct_absorption_percent": 14.6}, "ground_state": {"method": "r²SCAN+rVV10", "program": "dft", "energy_above_hull_meV_per_atom": 30, "magnetic_order": "ferromagnetic", "kind_of_order_is_decided_in_this_method": false}, "notes_on_the_results": {"notes": ["Every transition is moved up by 1.72 eV, which makes the least direct gap 2.11 eV, as in HSE06. The band gap in HSE06 is 2.08 eV, and without phonons nothing is absorbed between the two.", "The transition across r²SCAN+rVV10's least direct gap, at Γ, is forbidden or nearly so: its Kane energy 2|p|²/m is under 0.01 eV. The first transition at that point whose mean Kane energy is 1 eV or more lies 2.81 eV higher.", "Some polarisation reaches 1 per μm at 2.28 eV, and at 2.39 eV all of them do, a spread of 0.11 eV. By axis, it is first reached at 2.28 eV along a, 2.39 eV along b and 2.33 eV along c.", "Up to 9 eV, the mean ε₂, smoothed by 0.1 eV, has peaks of 4.0 at 2.8 eV and 6.9 at 6.9 eV.", "The mean index rises by 0.3100 from 656 to 486 nm, for an Abbe number of 5.4, which doesn't count, since the crystal absorbs at or near those wavelengths.", "Sunlight (AM1.5G) offers 12.9 mA/cm² above the band gap of 2.08 eV, of which a film 500 nm thick on a mirror, with no reflection at its front, absorbs 9.0. With only the radiative loss of a perfect absorber with that gap, a film's efficiency would be 14.6%. That is as uncertain as the absorption near the edge.", "The shift exceeds the gap that it corrects, so the strength of the absorption near the edge is uncertain. Where that absorption is strong, the index is uncertain too, even at long wavelengths. In a magnet one shift for all transitions is crude, and those within an ion's own shell, which colour many such crystals, are missing. With uranium, spin–orbit coupling could lower the edge by anything from almost nothing to about 1.2 eV, and no value from this spectrum is corrected for that. If p, d or f levels of uranium form a band edge, spin–orbit coupling mixes them, which can brighten a weak or forbidden transition, though not one that parity forbids, and can shrink the spread between polarisations. r²SCAN+rVV10 misplaces the f levels of uranium, so the transitions from or to them are unreliable.", "The remaining notes are on the crystal's structure and ground state.", "Another structure of this formula, a measured one (COD 1562720) in space group Pnma, lies 18 meV per atom below the crystal.", "The magnetic order is undecided, since the states that were compared may fill their orbitals differently.", "The gap depends on the magnetic order: on the k-points of the final runs in r²SCAN+rVV10, an order with opposed spins at +12.4 meV per U has a gap about 0.4 eV wider than the given order's."]}, "run_times": {"this_property": ["HSE06 single point with band energies, 2 runs (10 atoms, 3×3×3 k-mesh, bands at 7 k-points, spin-polarised): 4.4 to 9.8 min each on 16 vCPUs (Intel Xeon).", "PBEsol+U single point, 2 runs (10 atoms, 2×2×2 k-mesh, spin-polarised): 16 to 51 s each on 4 vCPUs (Intel Xeon).", "PBEsol+U search for the lowest filling of the orbitals (10 atoms, 2×2×2 k-mesh, spin-polarised, light settings): 44 s on 4 vCPUs (Intel Xeon).", "r²SCAN+rVV10 single point with independent-particle optics, 2 runs (10 atoms, 5×5×5 k-mesh, spin-polarised): 2.9 min (1 k-point for the optics, 48 empty bands) and 7.5 min (85 empty bands, k·p interpolation between the k-points) on 16 vCPUs (Intel Xeon).", "Together these used 6.7 vCPU-hours."]}}